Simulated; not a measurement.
{"film": "amorphous In–Zn oxide (In:Zn = 1:1)", "defect": "an oxygen vacancy", "method": "Plane-wave PAW DFT in VASP 6.6.1, with the potentials In_d, Ga_d_GW, Zn, O and H, at 450 eV, in a periodic amorphous cell of about 72 metal atoms, made self-consistent at the one k-point (¼, ¼, ¼). Each run begins with a rough one in PBEsol, which in a charged cell gives a BRMIX warning, as it starts from neutral atoms. Every run is a single point at a structure that r²SCAN relaxed in our DFT code, in a cell that a learned potential had quenched. A defect's structure is a minimum from a search about one site. It needn't be the lowest there, nor its charge the stable one. The cell has one defect for about 100 O, and a uniform background cancels any charge. Its O are matched to the perfect film's by the least movement, which also names any vacant site, and a distance from the defect is from the nearest of that site and its H. r²SCAN and LAK are meta-GGAs, and HSE06 is a screened hybrid. A quadrupole coupling, as NMR sees it, is C_Q = eQV_zz/h, where V_zz is the largest principal value in size of the electric field gradient at the nucleus, with the atoms at rest and no spin. η is that tensor's asymmetry, from 0 to 1, and near 1 the sign of C_Q means little. Q is 2.85783 for ²H, −25.58 for ¹⁷O, 772 for ¹¹⁵In, 107 for ⁷¹Ga and 122 for ⁶⁷Zn, in mb (Pyykkö, Mol. Phys. 116, 1328, 2018), the last good to 8%. The cores are frozen, so their polarisation is left out. The atoms described are any H, any hydroxyl's O, the nearest metal to any H on metal and, where electrons are trapped, the nearby metal or pair of metals whose spheres gain most s electrons in r²SCAN. Beside an H, those must also match the metals that hold the electrons in our DFT code. If that leaves no O or no metal, the most changed one is added, which is that within 4 Å whose 1s level the defect moves most, up or down. In, Ga and Zn count as bonded to O within 2.65, 2.35 and 2.5 Å, and to H within 2.45, 2.2 and 2.25, and H to O within 1.3.", "film's_making": "The film is modelled by 7 cubic, periodic and stoichiometric cells of 162 atoms, with no surface and no hydrogen of their own. A learned potential cooled each from a melt, at 10 K/ps from 1,900 to 700 K, at no pressure. 5 more of this film's cells were dropped for beginning to crystallise. r²SCAN relaxed the cells to zero pressure, though a cube keeps a shear stress of about 1 GPa, and aged them: it put a vacancy (neutral, and +2) or a proton at each O, or a hydride beside each metal atom, relaxed, undid that and relaxed again, and kept any form that was over 0.04 eV lower with no O–O or metal–metal bond. A wider search can still find lower ones. A sputtered or ALD film isn't made so, and its structure may differ.", "known_errors": "Against PySCF's r²SCAN with all electrons in 11 small molecules, the gradients at In, Ga and Zn were on average 10 to 12% too small with the usual potentials, and 2 to 4% with semicore ones, which free the next s and p shells. With either they were about 4% too small at O, and 3% too large at H. In four cells of amorphous InGaZnO₄, semicore potentials raised In's by 10%, Ga's by 9% and Zn's by 4%. No value here is corrected for that. In five defects' cells with the usual potentials, a cutoff of 600 eV or four k-points moved an element's in r²SCAN by under 1% on average. No larger cell was tried, and no second code has repeated a film.", "lab_check": "Against seven measured couplings of Zn, Ga and O in crystalline oxides and hydroxides, r²SCAN's median miss was 20%, which misses our bar of 15%, LAK's 20% and HSE06's 18%. r²SCAN's were 20 to 26% too small at three Ga, 43% at the one Zn, and up to 17% too large at three O. With semicore potentials, which we tried afterwards, its median miss was 18%. We found none at In or H, or in a film.", "series": "Quadrupole couplings: oxygen vacancies in amorphous In–Zn oxide (In:Zn = 1:1)", "cell": {"name": "cell 3, site 123", "atoms_with_no_defect": "In36 Zn36 O90", "side_Å": 12.68, "film's_density_g/cm³": 6.32}, "charge": "+2", "metals_about_the_vacant_site_in_the_perfect_film": "InZn3", "atoms_within_4_Å_of_the_defect_or_described_below,_by_their_numbers_in_this_cell,_xyz_in_Å": "the vacant site: 0.00 0.00 0.00; Zn 40: 1.11 -0.57 1.89; Zn 49: -0.16 -2.25 -0.36; Zn 62: 1.94 1.50 -0.31; In 19: -1.36 1.68 1.23; O 120: 0.78 2.27 1.02; O 118: -0.57 0.26 2.61; O 76: 2.53 -1.15 0.60; O 112: 1.13 -1.85 -1.91; O 82: 0.41 -2.36 1.68; Zn 38: -2.85 -0.43 -0.81; O 83: -2.08 -2.17 -0.60; O 132: -2.98 0.32 1.01; O 103: 1.11 2.32 -1.96; O 98: -1.55 2.86 -0.49; O 125: -2.33 0.65 -2.30; In 27: -0.87 2.13 -2.50; O 100: 3.22 0.59 -1.42; In 18: 3.19 -1.56 -1.36; In 28: -2.55 -0.64 2.88; O 136: -0.02 0.40 -3.89", "nuclei": [{"nucleus": "¹⁷O of atom 82", "is": "the most changed O within 4 Å", "neighbours_(and_how_many_O_each_metal_has)": "Zn at 1.93 Å (4 O), In at 2.08 Å (5 O), Zn at 2.12 Å (4 O), In at 2.24 Å (6 O)", "from_the_defect_Å": 2.93, "in_the_perfect_film": "Zn at 1.93 Å (5 O), In at 1.99 Å (5 O), In at 2.11 Å (6 O)", "moved_from_there_Å": 0.36, "in_the_perfect_film_in_r²SCAN": {"C_Q_MHz": 4.29, "η": 0.45}, "C_Q_MHz": {"r²SCAN": -3.33, "LAK": -3.22, "HSE06": -3.44}, "η": {"r²SCAN": 0.45, "LAK": 0.46, "HSE06": 0.47}}, {"nucleus": "⁶⁷Zn of atom 40", "is": "the most changed metal within 4 Å", "neighbours": "O at 1.93, 1.96, 2.00 and 2.01 Å; nearest metal Zn at 2.79 Å", "from_the_defect_Å": 2.26, "in_the_perfect_film": "O at 1.93, 1.97, 2.02, 2.13 and 2.13 Å; nearest metal Zn at 2.87 Å", "moved_from_there_Å": 0.29, "in_the_perfect_film_in_r²SCAN": {"C_Q_MHz": 9.1, "η": 0.87}, "C_Q_MHz": {"r²SCAN": 34.4, "LAK": 35.2, "HSE06": 34.8}, "η": {"r²SCAN": 0.23, "LAK": 0.23, "HSE06": 0.23}}], "other_atoms_within_4_Å": {"columns": "the atom (and its neighbours), its distance from the defect in Å, C_Q in MHz in the perfect film in r²SCAN, the same here in r²SCAN, LAK and HSE06, and η here in r²SCAN", "rows": ["Zn 49 (4 O) 2.28 17.9 -18.6 -18.9 -19.2 0.96", "Zn 62 (4 O) 2.47 17.5 44.8 45.6 45.4 0.68", "In 19 (5 O, was 6 O) 2.49 -109 -164 -162 -174 0.68", "O 120 (In2Zn2) 2.61 -2.33 3.08 3.00 3.16 0.65", "O 118 (In2Zn2) 2.68 -3.28 -2.35 -2.21 -2.46 0.87", "O 76 (In3Zn) 2.84 2.46 2.88 2.79 2.90 0.69", "O 112 (InZn3) 2.89 -2.02 2.21 2.09 2.31 0.89", "Zn 38 (4 O) 3.00 22.4 20.5 20.9 20.9 0.56", "O 83 (InZn3, was In2Zn2) 3.06 1.52 2.05 1.92 2.15 0.77", "O 132 (In2Zn2) 3.16 2.51 3.03 2.82 3.25 0.22", "O 103 (InZn3) 3.23 -2.49 -2.69 -2.47 -2.91 0.28", "O 98 (In3Zn) 3.29 -1.93 2.20 2.02 2.39 0.50", "O 125 (In2Zn, was In2Zn2) 3.33 2.16 3.25 2.97 3.45 0.38", "In 27 (6 O) 3.39 266 227 226 238 0.82", "O 100 (InZn3) 3.56 1.92 2.20 2.21 2.19 0.22", "In 18 (5 O) 3.80 -288 -259 -257 -272 0.49", "In 28 (5 O) 3.90 142 121 119 130 0.81", "O 136 (In3Zn) 3.91 1.95 1.71 1.59 1.75 0.73"]}, "run_times": ["r²SCAN ground state, with core levels and field gradients, in VASP, 2 runs (161 to 162 atoms): 647 to 900 s each on 16 vCPUs (AMD EPYC).", "LAK ground state, with core levels and field gradients, in VASP (161 atoms): 1,051 s on 16 vCPUs (Intel Xeon).", "HSE06 ground state, with core levels and field gradients, in VASP (161 atoms): 2,159 s on 16 vCPUs (Intel Xeon)."]}